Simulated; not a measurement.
{"material": "amorphous Y₀.₆Al₀.₄O₁.₅ on monolayer MoS₂", "family": "amorphous insulators on monolayer channels", "design": {"channel": "MoS2", "host": "Y", "guest": "Al", "share": 0.4, "nitrogen": 0}, "what": "one periodic stack of amorphous Y₀.₆Al₀.₄O₁.₅ and monolayer MoS₂, with two interfaces", "formula": "Al19Mo12Y29H8O76S24", "method": "A stack is periodic, with one perfect trigonal prismatic sheet of 12 formula units between the two faces of a film of the insulator. The film was melted and quenched alone by the learned potential PET-MAD, with every mass set to 25 u, and four hydrogens on each face, which extra anions balance (two H₂O in an oxide). Restraints kept it within 21 Å, the anions apart, and each hydrogen on an anion near its face. That potential, with D3's dispersion, laid the sheet on the film and set the stack's height. Then r²SCAN+rVV10 relaxed its atoms for up to about eight steps at Γ, and r²SCAN at one other k-point lined up the sheet and the film's middle by the potentials at their atoms. The insulator's edges are medians over 6 cells of the glass alone, which PET-MAD quenched and r²SCAN relaxed. They are from PBE0 with 1/ε∞ of exact exchange, in one snapshot of PET-MAD's zero-point and 300 K vibrations. The sheet is cut from the 2H crystal, as r²SCAN+rVV10 relaxes that. Its edges are the free sheet's in HSE06, each moved as spin–orbit coupling moves r²SCAN's. The code is our DFT code, but for the crystal, the spin–orbit shifts and the glass's ε∞, which are VASP's.", "check_against_measurements": {"summary": "This method failed its check, against 20 barriers for holes by photoemission on MoS₂ and WS₂ of one or more layers. A change of insulator was 1.31 eV off (root mean square), where 0.5 was allowed and predicting no change gives 1.28. The values were 1.0 eV off, and the worst, one each of TiO₂ and ZnO, 2.5 eV. Three changes of channel on silica were 0.95 eV off, against 0.57. Six conduction edges by internal photoemission were from 0.4 eV too low to 1.4 eV too high. These figures are from before hydrogen was tethered to the anions in the melt. The channel's gap, which the barrier for electrons subtracts, is unchecked, as are the density, the permittivity and the bonds.", "properties": {}}, "caveats": ["The barriers rest on the dipoles of the film's faces, which the potential and the assumed amount of hydrogen set, and the standard errors leave that out. The potential feels no long-range field, and nothing keeps a film unpolarised. So a stack's barriers are for the film's middle, between faces whose own can differ by 2 eV. An insulator that is grown on a sheet may meet it quite differently, and its screening of the sheet's gap isn't included.", "A stack has a gap if r²SCAN gives it over 0.3 eV at its one k-point. The others are averaged in, and the mean is unsound if they are the majority.", "By our own rule, a cell is partly crystallised if its cations' strongest Bragg peak is over half a perfect crystal's. Glassy ones have 0.15 to 0.4 of it, and some lie between.", "The hybrid's gaps of these glasses can miss those of real films by about 2 eV either way. Silica's is 9.9 eV against a measured 8.9 (Afanas'ev and Stesmans, 2000).", "The quick quench leaves defects in some films, such as molecules of water, or silicon with under four anions."], "this_stack": {"electron_barrier_ev": 3.11, "hole_barrier_ev": 1.006, "r2scan_gap_at_one_k_point_ev": 1.448}, "mean_of_all_stacks": {"electron_barrier_ev": 3.215, "hole_barrier_ev": 0.903, "percent_with_a_gap": 100.0}, "partly_crystallised": false, "strongest_bragg_peak_of_the_cations": 0.196, "closest_pair_across_without_hydrogen": {"atoms": "S–O", "angstrom": 2.87}, "hydrogens_on_no_anion": 0, "oxygens_with_two_or_more_hydrogens": 0, "quench_ps": 13.8, "structure_from_learned_potential": {"lattice_angstrom": [[11.0, 0.0, 0.0], [-5.5, 9.526, 0.0], [0.0, 0.0, 26.783]], "sites_fractional": [["Mo", 0.1642, 0.6622, 0.054], ["S", 0.8304, 0.3284, 0.9955], ["S", 0.8304, 0.3282, 0.1115], ["Mo", 0.3313, 0.9955, 0.0536], ["S", 0.9975, 0.6619, 0.9957], ["S", 0.9963, 0.6615, 0.1117], ["Mo", 0.1641, 0.161, 0.0538], ["S", 0.8308, 0.8279, 0.9957], ["S", 0.8301, 0.8282, 0.1117], ["Mo", 0.3312, 0.495, 0.0534], ["S", 0.9974, 0.1611, 0.9956], ["S", 0.9967, 0.1615, 0.1116], ["Mo", 0.4983, 0.8287, 0.0534], ["S", 0.1639, 0.4962, 0.9959], ["S", 0.1634, 0.4929, 0.1111], ["Mo", 0.4984, 0.3281, 0.0537], ["S", 0.1639, 0.9945, 0.9959], ["S", 0.1642, 0.9948, 0.1117], ["Mo", 0.664, 0.6613, 0.0536], ["S", 0.3317, 0.3279, 0.996], ["S", 0.3315, 0.3287, 0.1116], ["Mo", 0.83, 0.9942, 0.0536], ["S", 0.4974, 0.6615, 0.9954], ["S", 0.4975, 0.6619, 0.1115], ["Mo", 0.6639, 0.1609, 0.0535], ["S", 0.3311, 0.8285, 0.9956], ["S", 0.3335, 0.8308, 0.1114], ["Mo", 0.8302, 0.4947, 0.0536], ["S", 0.4977, 0.1617, 0.9956], ["S", 0.4981, 0.162, 0.1116], ["Mo", 0.9971, 0.8281, 0.0538], ["S", 0.6641, 0.495, 0.9956], ["S", 0.664, 0.4951, 0.1117], ["Mo", 0.9965, 0.3276, 0.0533], ["S", 0.6641, 0.9946, 0.9953], ["S", 0.6642, 0.9948, 0.1115], ["Al", 0.1439, 0.4489, 0.399], ["O", 0.8223, 0.8478, 0.5571], ["O", 0.4796, 0.9163, 0.4375], ["O", 0.4978, 0.0652, 0.8747], ["Al", 0.5466, 0.9518, 0.844], ["O", 0.5659, 0.5749, 0.592], ["Y", 0.2495, 0.3521, 0.7211], ["O", 0.6399, 0.6898, 0.4757], ["O", 0.526, 0.747, 0.2644], ["Al", 0.4262, 0.399, 0.5999], ["O", 0.2449, 0.6328, 0.4086], ["Y", 0.6934, 0.8263, 0.796], ["O", 0.0471, 0.9177, 0.6334], ["O", 0.151, 0.137, 0.2929], ["O", 0.9185, 0.0755, 0.613], ["Y", 0.8786, 0.4425, 0.4398], ["O", 0.5005, 0.4501, 0.7103], ["O", 0.1489, 0.1166, 0.7089], ["Y", 0.4693, 0.7071, 0.4341], ["O", 0.0145, 0.6751, 0.4158], ["Al", 0.3341, 0.2854, 0.3778], ["Y", 0.5905, 0.4701, 0.4815], ["O", 0.726, 0.0335, 0.8307], ["O", 0.4598, 0.9573, 0.7882], ["O", 0.25, 0.9819, 0.4805], ["O", 0.2779, 0.9804, 0.26], ["O", 0.9017, 0.149, 0.3298], ["Y", 0.2089, 0.7721, 0.4604], ["Y", 0.2213, 0.3047, 0.489], ["Al", 0.0172, 0.1671, 0.2794], ["Al", 0.6322, 0.0464, 0.4681], ["Y", 0.54, 0.9778, 0.7085], ["O", 0.3859, 0.5003, 0.7849], ["O", 0.2183, 0.0234, 0.7962], ["O", 0.3197, 0.6746, 0.6376], ["O", 0.7519, 0.4535, 0.692], ["O", 0.5418, 0.7027, 0.3628], ["O", 0.729, 0.1755, 0.4236], ["O", 0.2433, 0.3846, 0.3707], ["O", 0.9927, 0.7036, 0.743], ["O", 0.1176, 0.2373, 0.7895], ["O", 0.8455, 0.6147, 0.5891], ["O", 0.0977, 0.3918, 0.6898], ["Al", 0.3754, 0.8238, 0.5982], ["O", 0.8706, 0.3592, 0.7692], ["Y", 0.1084, 0.6778, 0.3419], ["O", 0.7453, 0.4116, 0.5048], ["O", 0.5823, 0.0894, 0.5244], ["Y", 0.8757, 0.338, 0.6848], ["O", 0.2069, 0.6536, 0.2093], ["Y", 0.1987, 0.8156, 0.7735], ["O", 0.7174, 0.5093, 0.411], ["O", 0.5876, 0.8109, 0.7264], ["O", 0.7601, 0.758, 0.6561], ["Al", 0.6459, 0.4436, 0.3506], ["O", 0.0493, 0.8514, 0.336], ["O", 0.4555, 0.2736, 0.6326], ["Y", 0.2778, 0.0452, 0.6636], ["O", 0.7555, 0.9943, 0.4906], ["Al", 0.1727, 0.4989, 0.6347], ["Al", 0.1947, 0.0127, 0.3151], ["O", 0.2425, 0.6057, 0.2973], ["Y", 0.825, 0.5256, 0.786], ["O", 0.3188, 0.7511, 0.5374], ["O", 0.6994, 0.6403, 0.787], ["O", 0.4763, 0.405, 0.3381], ["Al", 0.1018, 0.0015, 0.4756], ["Al", 0.1006, 0.0746, 0.7738], ["O", 0.5902, 0.0131, 0.3053], ["Y", 0.8719, 0.7548, 0.3885], ["O", 0.0439, 0.3307, 0.2548], ["Y", 0.4023, 0.1129, 0.538], ["O", 0.8732, 0.0154, 0.2488], ["Y", 0.7009, 0.899, 0.3119], ["O", 0.1881, 0.6501, 0.8232], ["O", 0.3156, 0.8687, 0.3396], ["O", 0.7915, 0.1091, 0.712], ["O", 0.1119, 0.079, 0.5359], ["O", 0.111, 0.129, 0.4352], ["O", 0.2262, 0.4102, 0.8976], ["O", 0.1257, 0.4394, 0.572], ["O", 0.3225, 0.1217, 0.3615], ["O", 0.3416, 0.9668, 0.5987], ["O", 0.9911, 0.4326, 0.3686], ["Al", 0.7455, 0.6932, 0.5938], ["Y", 0.9423, 0.678, 0.664], ["Al", 0.2125, 0.5666, 0.5264], ["O", 0.7884, 0.2639, 0.6084], ["Y", 0.8489, 0.311, 0.3079], ["Al", 0.5684, 0.3429, 0.6866], ["Y", 0.4972, 0.0679, 0.3662], ["O", 0.9671, 0.5268, 0.2769], ["O", 0.7626, 0.6044, 0.3182], ["O", 0.5766, 0.3706, 0.8014], ["Al", 0.5386, 0.4931, 0.7748], ["O", 0.0627, 0.572, 0.5013], ["Y", 0.5146, 0.666, 0.662], ["O", 0.4024, 0.3231, 0.5402], ["Y", 0.4491, 0.1506, 0.8005], ["Al", 0.9911, 0.9846, 0.5829], ["O", 0.5023, 0.175, 0.7166], ["Y", 0.3229, 0.5734, 0.8485], ["Y", 0.8913, 0.979, 0.6855], ["O", 0.4009, 0.3289, 0.4403], ["O", 0.3243, 0.5323, 0.4897], ["O", 0.3199, 0.4385, 0.6394], ["Y", 0.7297, 0.0652, 0.5781], ["Y", 0.3874, 0.836, 0.2675], ["O", 0.0493, 0.3397, 0.4507], ["Y", 0.9043, 0.4632, 0.565], ["O", 0.9155, 0.9695, 0.7704], ["O", 0.9494, 0.6098, 0.8524], ["O", 0.803, 0.9087, 0.3867], ["O", 0.5548, 0.9036, 0.6239], ["Al", 0.1087, 0.5138, 0.2524], ["O", 0.9363, 0.8564, 0.467], ["O", 0.0233, 0.5435, 0.6397], ["O", 0.6621, 0.2973, 0.3393], ["Y", 0.4125, 0.5555, 0.3103], ["Y", 0.8972, 0.1898, 0.7891], ["O", 0.5138, 0.7804, 0.8521], ["O", 0.3006, 0.889, 0.7022], ["Al", 0.785, 0.8481, 0.4921], ["Y", 0.9132, 0.1253, 0.4103], ["H", 0.2675, 0.0272, 0.2314], ["H", 0.8234, 0.6045, 0.292], ["H", 0.8814, 0.9794, 0.2172], ["H", 0.1669, 0.6654, 0.1792], ["H", 0.1963, 0.3261, 0.9162], ["H", 0.0941, 0.6213, 0.8396], ["H", 0.5162, 0.0968, 0.9088], ["H", 0.9393, 0.6204, 0.8874]]}, "structure_after_r2scan": {"lattice_angstrom": [[11.0, 0.0, 0.0], [-5.5, 9.526, 0.0], [0.0, 0.0, 26.783]], "sites_fractional": [["Mo", 0.182, 0.6765, 0.0437], ["S", 0.8479, 0.343, 0.9846], ["S", 0.8494, 0.3429, 0.1014], ["Mo", 0.348, 0.0093, 0.0434], ["S", 0.0152, 0.6762, 0.9852], ["S", 0.0146, 0.6766, 0.1017], ["Mo", 0.1822, 0.1768, 0.0428], ["S", 0.8485, 0.8428, 0.9845], ["S", 0.8481, 0.8436, 0.1012], ["Mo", 0.348, 0.5092, 0.0429], ["S", 0.0159, 0.1768, 0.9842], ["S", 0.0152, 0.1767, 0.1009], ["Mo", 0.515, 0.8428, 0.0429], ["S", 0.1823, 0.512, 0.9849], ["S", 0.1813, 0.5081, 0.1012], ["Mo", 0.5151, 0.3439, 0.0439], ["S", 0.1821, 0.0096, 0.9848], ["S", 0.1814, 0.01, 0.1015], ["Mo", 0.6816, 0.6763, 0.0429], ["S", 0.3496, 0.3433, 0.9849], ["S", 0.3475, 0.3431, 0.1017], ["Mo", 0.8487, 0.01, 0.0426], ["S", 0.5144, 0.6757, 0.9845], ["S", 0.5148, 0.6761, 0.1012], ["Mo", 0.6823, 0.1763, 0.0433], ["S", 0.3478, 0.8426, 0.9849], ["S", 0.3494, 0.8434, 0.1018], ["Mo", 0.8481, 0.5093, 0.0433], ["S", 0.5151, 0.1776, 0.9861], ["S", 0.5154, 0.1762, 0.1018], ["Mo", 0.015, 0.8434, 0.0431], ["S", 0.6815, 0.5092, 0.985], ["S", 0.6822, 0.5108, 0.1017], ["Mo", 0.0154, 0.3432, 0.0424], ["S", 0.6813, 0.0097, 0.9845], ["S", 0.6822, 0.0092, 0.1013], ["Al", 0.1396, 0.4452, 0.4036], ["O", 0.8196, 0.8442, 0.5601], ["O", 0.4814, 0.9186, 0.4386], ["O", 0.4935, 0.0626, 0.876], ["Al", 0.5425, 0.9489, 0.8462], ["O", 0.5627, 0.5734, 0.5955], ["Y", 0.2472, 0.3512, 0.7252], ["O", 0.6373, 0.6882, 0.4784], ["O", 0.5202, 0.7399, 0.2679], ["Al", 0.4226, 0.3979, 0.6039], ["O", 0.2402, 0.6292, 0.4122], ["Y", 0.6901, 0.8239, 0.7989], ["O", 0.0449, 0.9178, 0.6364], ["O", 0.1393, 0.1262, 0.2926], ["O", 0.9154, 0.0734, 0.6155], ["Y", 0.8702, 0.4346, 0.443], ["O", 0.4947, 0.4445, 0.7158], ["O", 0.1472, 0.1167, 0.7125], ["Y", 0.4656, 0.7071, 0.4381], ["O", 0.0064, 0.6677, 0.4184], ["Al", 0.3256, 0.2772, 0.3825], ["Y", 0.5852, 0.4676, 0.4853], ["O", 0.7215, 0.0311, 0.8326], ["O", 0.4542, 0.9511, 0.7905], ["O", 0.2457, 0.9772, 0.4836], ["O", 0.2705, 0.9721, 0.2632], ["O", 0.8936, 0.1429, 0.3312], ["Y", 0.198, 0.7653, 0.4632], ["Y", 0.2168, 0.3013, 0.4926], ["Al", 0.0069, 0.1594, 0.2803], ["Al", 0.633, 0.0462, 0.4703], ["Y", 0.5372, 0.9761, 0.7108], ["O", 0.3822, 0.5019, 0.7897], ["O", 0.2141, 0.0181, 0.799], ["O", 0.3141, 0.6744, 0.6411], ["O", 0.7491, 0.4535, 0.6964], ["O", 0.5358, 0.6984, 0.3667], ["O", 0.7333, 0.1782, 0.4271], ["O", 0.2362, 0.3782, 0.3748], ["O", 0.9893, 0.6986, 0.7475], ["O", 0.1163, 0.2334, 0.7948], ["O", 0.843, 0.6134, 0.5935], ["O", 0.0942, 0.3899, 0.6942], ["Al", 0.3713, 0.8221, 0.6007], ["O", 0.8633, 0.3535, 0.7724], ["Y", 0.1006, 0.6706, 0.3446], ["O", 0.7387, 0.4077, 0.5087], ["O", 0.5805, 0.0862, 0.5267], ["Y", 0.8709, 0.3357, 0.6881], ["O", 0.1955, 0.6411, 0.2089], ["Y", 0.1973, 0.8125, 0.7759], ["O", 0.7097, 0.5036, 0.4145], ["O", 0.581, 0.8076, 0.7299], ["O", 0.7568, 0.7576, 0.6595], ["Al", 0.6379, 0.4373, 0.3544], ["O", 0.0418, 0.8443, 0.3386], ["O", 0.4519, 0.2739, 0.6373], ["Y", 0.2754, 0.0453, 0.6656], ["O", 0.7542, 0.9922, 0.4933], ["Al", 0.1691, 0.4969, 0.6386], ["Al", 0.1847, 0.0063, 0.3173], ["O", 0.236, 0.5989, 0.2992], ["Y", 0.819, 0.5201, 0.7896], ["O", 0.3143, 0.748, 0.5402], ["O", 0.6953, 0.637, 0.7919], ["O", 0.4678, 0.3978, 0.3424], ["Al", 0.0991, 0.999, 0.4778], ["Al", 0.0977, 0.0714, 0.777], ["O", 0.581, 0.0051, 0.3081], ["Y", 0.8645, 0.7484, 0.3918], ["O", 0.0349, 0.3235, 0.256], ["Y", 0.4014, 0.1119, 0.5394], ["O", 0.862, 0.0067, 0.2504], ["Y", 0.6941, 0.8928, 0.3155], ["O", 0.1854, 0.6517, 0.8293], ["O", 0.3086, 0.86, 0.3431], ["O", 0.7884, 0.1062, 0.7148], ["O", 0.1066, 0.0767, 0.5379], ["O", 0.1109, 0.1269, 0.437], ["O", 0.2192, 0.3875, 0.8963], ["O", 0.1229, 0.4378, 0.5758], ["O", 0.3122, 0.1141, 0.3638], ["O", 0.3413, 0.9676, 0.6012], ["O", 0.9871, 0.4267, 0.3721], ["Al", 0.7424, 0.6912, 0.5975], ["Y", 0.9403, 0.6763, 0.668], ["Al", 0.2085, 0.5631, 0.5296], ["O", 0.784, 0.2606, 0.6118], ["Y", 0.8422, 0.3064, 0.3115], ["Al", 0.5654, 0.3418, 0.6908], ["Y", 0.4878, 0.0603, 0.3688], ["O", 0.961, 0.5212, 0.2795], ["O", 0.7543, 0.5977, 0.3215], ["O", 0.5696, 0.367, 0.8061], ["Al", 0.5337, 0.4911, 0.7797], ["O", 0.0567, 0.5669, 0.5048], ["Y", 0.5111, 0.6684, 0.6642], ["O", 0.3973, 0.3199, 0.5446], ["Y", 0.4454, 0.1473, 0.8025], ["Al", 0.9875, 0.9823, 0.5853], ["O", 0.5039, 0.1734, 0.7199], ["Y", 0.3203, 0.5739, 0.8528], ["Y", 0.8911, 0.9785, 0.688], ["O", 0.3968, 0.321, 0.4445], ["O", 0.3213, 0.5294, 0.493], ["O", 0.3176, 0.4394, 0.6437], ["Y", 0.7261, 0.0629, 0.5808], ["Y", 0.3821, 0.8294, 0.2716], ["O", 0.0459, 0.3355, 0.455], ["Y", 0.8991, 0.4608, 0.5685], ["O", 0.9123, 0.968, 0.7731], ["O", 0.938, 0.5891, 0.858], ["O", 0.7997, 0.9059, 0.3896], ["O", 0.5509, 0.8997, 0.6269], ["Al", 0.1016, 0.5067, 0.2546], ["O", 0.9338, 0.8534, 0.4697], ["O", 0.0183, 0.5393, 0.6437], ["O", 0.6549, 0.2914, 0.3427], ["Y", 0.4062, 0.5496, 0.3148], ["Y", 0.894, 0.1862, 0.7914], ["O", 0.5116, 0.7789, 0.8567], ["O", 0.2966, 0.8894, 0.7049], ["Al", 0.7828, 0.8458, 0.495], ["Y", 0.9128, 0.1242, 0.412], ["H", 0.2631, 0.0222, 0.2349], ["H", 0.8144, 0.5978, 0.2951], ["H", 0.8748, 0.9629, 0.2215], ["H", 0.1432, 0.658, 0.1838], ["H", 0.1902, 0.3016, 0.8778], ["H", 0.0887, 0.6172, 0.8445], ["H", 0.5245, 0.1075, 0.9081], ["H", 0.9342, 0.6196, 0.8912]]}, "definitions": "The barrier for holes is the channel's valence edge less the insulator's, and that for electrons is the insulator's conduction edge less the channel's. By our own rule, the glass's valence edge passes over one filled level for every 20 anions, which in oxides usually puts it 0.2 to 0.7 eV under the highest, and with nitrogen can put it further. Its conduction edge passes over up to as many empty levels that are spread over fewer than ten atoms.", "run_times": ["r²SCAN and HSE06 on the channel in our DFT code, 2 runs (3 to 12 atoms): 8 to 30 s each on 16 vCPUs (AMD EPYC, Intel Xeon).", "melt, quench and vibrations of the glass with PET-MAD, 6 runs (105 atoms): 1,989 to 2,184 s each on 4 vCPUs (AMD EPYC).", "r²SCAN relaxation of the glass in our DFT code, 6 runs (105 atoms): 94 to 702 s each on 16 vCPUs (AMD EPYC, Intel Xeon).", "levels of the glass in our DFT code, once with HSE06 and twice with dielectric-dependent PBE0, 6 runs (105 atoms): 182 to 399 s each on 16 vCPUs (AMD EPYC, Intel Xeon).", "melt and quench of the film with PET-MAD, 16 runs (132 atoms): 897 to 2,936 s each on 4 vCPUs (AMD EPYC, Intel Xeon).", "relaxation of the sheet on the film with PET-MAD and D3, 16 runs (168 atoms): 402 to 1,343 s each on 4 vCPUs (AMD EPYC).", "r²SCAN+rVV10 relaxation of the stack in our DFT code, 16 runs (168 atoms): 68 to 180 s each on 16 vCPUs (AMD EPYC, Intel Xeon)."]}